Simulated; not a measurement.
{"formula": "RbGd2CuSeS3", "space_group": "Cmcm", "property": "refractive index and optical absorption", "method": {"name": "r²SCAN by independent particles, moved to HSE06's gap, without excitons, local fields, phonons or spin–orbit coupling", "program": "dft", "known_error": "We have no test on magnets, and in our tests on 54 other crystals with direct gaps over 1.2 eV, it missed the refractive index measured below the gap by 3% on average."}, "notes": ["In a magnet one shift for all transitions is crude, and those within an ion's own shell, which colour many such crystals, are missing. r²SCAN misplaces the f levels of Gd, so the transitions from or to them are unreliable.", "The onsets share the error of HSE06's gap. In our tests on 80 compounds of Cu or Ag, HSE06 missed the measured gap by 0.35 eV on average, and was usually too narrow.", "Coordinates of k are in the reciprocal axes of the conventional cell.", "The remaining notes are on the crystal's structure and ground state.", "r²SCAN can choose the wrong magnetic order, or give one to a crystal that really has none."], "caution": "Some of these results are doubtful; see the notes after them.", "values": {"refractive_index_at_long_wavelengths": 2.42, "electronic_permittivity": 5.88, "refractive_index_at_589_nm": 2.64, "refractive_index_at_589_nm_by_polarisation": {"along a": 2.62, "along b": 2.52, "along c": 2.77}, "birefringence_at_long_wavelengths": 0.167, "birefringence_at_589_nm": 0.256, "abbe_number": null, "onset_of_direct_absorption_at_1_per_μm_eV": 2.28, "onset_above_band_gap_eV": 0.55, "onset_of_direct_absorption_at_10_per_μm_eV": 3.21, "direct_absorption_at_589_nm_per_μm": 0.85, "efficiency_of_an_ideal_solar_cell_0.5_μm_thick_by_direct_absorption_percent": 13.3}, "structure": {"cell": {"a": 4.051, "b": 13.959, "c": 13.97}, "sites": [["Rb", "4c", 0, 0.1156, 0.25], ["Gd", "8f", 0, 0.366, 0.0576], ["Cu", "4c", 0, 0.8321, 0.25], ["Se", "4c", 0, 0.4308, 0.25], ["S", "4a", 0, 0, 0], ["S", "8f", 0, 0.257, 0.6091]], "relaxed_in": "r²SCAN", "starting_structure": "a calculated one from the Open Quantum Materials Database"}, "ground_state": {"method": "r²SCAN", "program": "dft", "energy_above_hull_meV_per_atom": 5, "magnetic_order": "antiferromagnetic"}, "notes_on_the_results": {"notes": ["Every transition is moved up by 0.68 eV, which makes the least direct gap 1.84 eV, as in HSE06. The band gap in HSE06 is 1.73 eV, and without phonons nothing is absorbed between the two.", "The transition across r²SCAN's least direct gap, at the zone-boundary point k = (0, 1, 0), is forbidden or nearly so: its Kane energy 2|p|²/m is under 0.01 eV. The first transition at that point whose mean Kane energy is 1 eV or more lies 2.07 eV higher.", "Direct absorption that is under 1 per μm, but can still matter in a thick piece, begins at the least direct gap of 1.84 eV.", "Some polarisation reaches 1 per μm at 2.04 eV, and at 2.69 eV all of them do, a spread of 0.65 eV. By axis, it is first reached at 2.57 eV along a, 2.04 eV along b and 2.28 eV along c. In between, the strongest absorption falls back to 0.78 per μm, at 2.55 eV.", "Up to 9 eV, the mean ε₂, smoothed by 0.1 eV, has peaks of 7.5 at 4.1 eV, 5.9 at 5.1 eV, 6.3 at 6.9 eV and 6.4 at 7.6 eV.", "Light of 589 nm lies above the direct gap, so the index there is the real part of a complex one, which we haven't tested and which can change fast with the wavelength. The mean index rises by 0.1775 from 656 to 486 nm, for an Abbe number of 9.2, which doesn't count, since the crystal absorbs at or near those wavelengths.", "Sunlight (AM1.5G) offers 21.6 mA/cm² above the band gap of 1.73 eV, of which a film 500 nm thick on a mirror, with no reflection at its front, absorbs 10.2 by direct transitions. With only the radiative loss of a perfect absorber with that gap, a film's efficiency would be 13.3%.", "The remaining notes are on the crystal's structure and ground state.", "At its size, the gap in r²SCAN is typically 20 to 40% too narrow, by our tests, and can be under half the real one."]}, "run_times": {"this_property": ["HSE06 single point with band energies (16 atoms, 24 k-points, bands at 2 k-points, spin-polarised): 94 s on 16 vCPUs (Intel Xeon).", "r²SCAN single point with independent-particle optics (16 atoms, 96 k-points, 219 bands, k·p interpolation between the k-points, spin-polarised): 5.1 min on 16 vCPUs (Intel Xeon).", "r²SCAN single point with independent-particle optics (16 atoms, 96 k-points, 1 k-point for the optics, 72 empty bands, spin-polarised): 1.9 min on 16 vCPUs (Intel Xeon).", "Together these used 2.3 vCPU-hours."]}}